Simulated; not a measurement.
{"formula": "Cs2In2Bi2O", "space_group": "C2/m", "property": "band gap", "method": {"name": "HSE06, without phonons or spin–orbit coupling, but for the values that name the coupling", "program": "dft", "known_error": "In our tests on 56 compounds of Tl, Pb or Bi, HSE06 without spin–orbit coupling missed the measured gap by 0.5 eV on average, and was usually too wide."}, "notes": ["HSE06's band edges were sought on its k-mesh, at points where the ground state's bands lie at or near their edges, and where its own levels pointed to a narrower gap. So a place that symmetry doesn't fix is usually taken from those bands, and is only rough.", "The change that spin–orbit coupling makes to the gap is from HSE06 made self-consistent with it.", "The gap with the coupling is the one to compare with measurement.", "In our tests on 16 gaps under 4 eV, HSE06 with the coupling was 0.2 eV narrower than measured on average, and it can be 1 eV narrower in an ionic crystal.", "Coordinates of k are in the reciprocal axes of the conventional cell.", "The remaining notes are on the crystal's structure and ground state.", "The ground state's two gaps alone don't show whether spin–orbit coupling has inverted the bands."], "caution": "Some of these results are doubtful; see the notes after them.", "structure": {"cell": {"a": 13.781, "b": 4.734, "c": 8.656, "beta": 121.93}, "sites": [["Cs", "4i", 0.4546, 0, 0.7104], ["In", "4i", 0.1697, 0, 0.0645], ["Bi", "4i", 0.1918, 0, 0.7358], ["O", "2a", 0, 0, 0]], "relaxed_in": "r²SCAN+rVV10", "starting_structure": "a calculated one from the Alexandria database"}, "values": {"band_gap_eV": 0.85, "gap_type": "indirect", "valence_top_at": "Γ", "conduction_bottom_at": "near k = (1.06, 0, −0.2)", "least_direct_gap_eV": 0.91, "least_direct_gap_at": "Γ", "band_gap_with_spin_orbit_eV": 0.33, "gap_type_with_spin_orbit": "direct, or nearly so", "least_direct_gap_with_spin_orbit_eV": 0.33}, "ground_state": {"method": "r²SCAN+rVV10", "program": "dft", "energy_above_hull_meV_per_atom": 21, "band_gap_eV": 0.62, "band_gap_with_spin_orbit_eV": 0.22, "magnetic_order": "none"}, "notes_on_the_results": {"notes": ["In so narrow a gap the coupling may have inverted the bands, which this calculation doesn't check."]}, "run_times": {"this_property": ["HSE06 single point with band energies, 3 runs (7 atoms): from 15 s (36 k-points, bands at 6 k-points) to 35 s (72 k-points, bands at 6 k-points) on 16 vCPUs (Intel Xeon), summing to 65 s.", "HSE06+SOC single point with band energies, 3 runs (7 atoms, 45 k-points): from 2.1 min (bands at 5 k-points) to 3.0 min (bands at 1 k-point) on 16 vCPUs (Intel Xeon), summing to 7.2 min.", "Together these used 2.2 vCPU-hours."]}}